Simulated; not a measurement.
{"formula": "Mg3Pd", "space_group": "P6_3cm", "property": "orbital make-up of the electronic states", "method": {"name": "r²SCAN, with Löwdin's projections of the states", "program": "our DFT code", "known_error": "In our tests on 61 crystals, our DFT code and VASP agreed within 0.05 eV on a centre and 1 point on a share nine times in ten, but another choice of orbitals often changes a share by 10 to 60% of itself, and typically moves a centre by 0.1 eV, or by 0.3 for an early metal's d and 0.7 for a metal's p."}, "notes": ["Our DFT code projects the states on free atoms' orbitals, made orthogonal by Löwdin's method, and our own script averages over energy, so counts and shares are approximate.", "A shell's centre is the mean energy of the middle 80% of its filled states, over all its element's atoms, and its marks are the means around their 10% and 90% points. Its count includes its share of the bonds, so a formally empty shell has one too.", "Energies are from the Fermi level, and states are counted down to −12 eV. A shell may have gaps between its marks, so its centre is a mean and needn't be a level. Weight in a distant band can pull a mark far out, and the centre too.", "Densities of states are of both spins, and are converged to about 5%, except beside narrow peaks and in dips. Those at the Fermi level are averaged over about 0.1 eV, so beside a steep edge they take in its tail."], "caution": "Some of these results are doubtful; see the notes after them.", "structure": {"cell": {"a": 7.957, "c": 8.398}, "sites": [["Mg", "2a", 0, 0, 0], ["Mg", "4b", "1/3", "2/3", 0.1222], ["Mg", "6c", 0.2795, 0, 0.243], ["Mg", "6c", 0.3771, 0, 0.9003], ["Pd", "6c", 0.3279, 0, 0.5721]], "relaxed_in": "r²SCAN", "starting_structure": "a measured one from the Crystallography Open Database"}, "values": {"filled_shells": {"Pd 4d": {"electrons_per_atom": 9.7, "centre_eV": -3.31, "lower_mark_eV": -4.0, "upper_mark_eV": -2.6}}, "states_at_the_fermi_level_per_eV_per_atom": 0.46, "mean_states_per_eV_per_atom_in_ranges_from_the_fermi_level": {"−1.5 to 0 eV": 0.35, "−0.3 to 0 eV": 0.41, "0 to 0.3 eV": 0.44, "0 to 1.5 eV": 0.3}, "shares_at_the_fermi_level_percent": {"Pd 4d": 6, "the rest": 94}, "states_at_the_fermi_level_per_eV_per_atom_of_its_element": {"Pd 4d": 0.12}}, "ground_state": {"method": "r²SCAN", "program": "our DFT code", "energy_above_hull_meV_per_atom": 3, "magnetic_order": "none"}, "notes_on_the_results": {"notes": ["Within 1.5 eV of the Fermi level the density of states, per eV and atom and averaged over about 0.1 eV, is highest (0.46) at the Fermi level. Within 1.5 eV of the Fermi level it is lowest (0.20) at the upper end of that range.", "The rest of the states lies in shells that aren't named, such as most elements' outer s, or in no orbital, as between the atoms. At the Fermi level it is so large that the named shells are a poor description. Most metals' empty p shells aren't projected on, so their neighbours' counts and shares take in part of that weight."]}, "run_times": {"this_property": ["Our DFT code, r²SCAN single point with density of states (24 atoms, 5×5×5 k-mesh, 800-point k-mesh for the density of states): 61 s on 16 vCPUs (AMD EPYC)."]}}